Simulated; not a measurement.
{"formula": "ScRh2Si2", "space_group": "I4/mmm", "property": "optical response and colour of a metal", "method": {"name": "r²SCAN", "program": "dft", "known_error": "In our tests on 21 metals, its reflectance near 633 nm missed the measured one by 4 percentage points in the median, but by 19 to 28 in copper, TiN and AuAl₂, and in an earlier test by 38 in VN."}, "notes": ["The spectrum is that of independent particles, without local fields or spin–orbit coupling. The free electrons' damping isn't calculated, but taken as 0.1 eV. The transitions between bands are smeared by 0.1 eV, and their lifetimes, which would smooth peaks and dips, are left out.", "A reflectance is a flat surface's at normal incidence, and the colour is that of its mirror reflection in daylight. They and ε are means over polarisations. The film is free-standing and has that mean ε, and the sunlight is AM1.5G. The sphere is far smaller than the wavelength, and a value for a range is a mean over photon energy.", "The lowest plasmon is taken as the first energy at which ε₁ rises through zero with an ε₂ under 2, or under 5 if that zero is sharp. The strongest peak of energy loss can lie far higher. Over 8 eV ε₁ often grazes zero, so the plasmon can be many eV wide, and another zero could have counted. Its energy hasn't been tested against measurement."], "structure": {"cell": {"a": 3.968, "c": 9.773}, "sites": [["Sc", "2a", 0, 0, 0], ["Rh", "4d", 0, 0.5, 0.25], ["Si", "4e", 0, 0, 0.3803]], "relaxed_in": "r²SCAN", "starting_structure": "a calculated one, made by putting other elements into a structure from the Materials Project or the Crystallography Open Database and relaxing it with the learned potential PET-OMat"}, "values": {"unscreened_plasma_energy_of_free_electrons_eV": 4.41, "least_unscreened_plasma_energy_over_polarisations_eV": 3.79, "polarisation_of_plasmon_and_onset": "along c", "lowest_plasmon_eV": 18.37, "interband_onset_eV": null, "reflectance_percent": {"450 nm": 40, "550 nm": 57, "633 nm": 57, "650 nm": 57}, "permittivity_at_633_nm": {"ε1": -1.8, "ε2": 20}, "interband_ε2": {"0.5 eV": 43, "0.75 eV": 35, "1 eV": 32, "1.25 eV": 25, "1.5 eV": 22, "2 eV": 19, "3 eV": 11, "5 eV": 7.9}, "plasmonic_quality_−ε1/ε2_at_633_nm": 0.09, "colour_CIELAB": {"L*": 80, "a*": -4, "b*": 15, "C*": 15}, "sunlight_absorbed_by_an_opaque_piece_percent": 42, "daylight_through_a_10_nm_film_percent": 27, "width_of_hyperbolic_range_eV": 0.0, "absorption_of_a_small_sphere_in_water_um2_per_um3": {"400 to 700 nm": 20, "700 to 1350 nm": 5.0}, "mean_interband_ε2_from_800_to_2500_nm": 31}, "ground_state": {"method": "r²SCAN", "program": "dft", "energy_above_hull_meV_per_atom": 0, "magnetic_order": "none"}, "notes_on_the_results": {"notes": ["The free electrons' plasma energy is 4.41 eV (3.8 across c and 5.4 along c). The plasmon is given for light polarised along c, where the crystal conducts best. That polarisation's ε₁ first rises through zero at 2.66 eV, but with an ε₂ of 4.9 that is too damped to count as a plasmon. With such a loss a zero counts only if its width is under a fifth of its energy, and this one's width is 0.62 eV. The lowest zero that is sharp, or has little loss, is the plasmon at 18.37 eV.", "For light polarised along c, the ε₂ of the transitions between bands is already over 1 at 0.3 eV, the lowest energy that is looked at, so no onset is given. A clear window, in which it stays under 1 just above the plasmon, is looked for only where the plasmon lies under 5 eV.", "At 633 nm, by axis, ε is 2.0 + 22i across c and −9.2 + 15i along c. Depending on the polarisation, it reflects 54% across c and 64% along c, a contrast of 10 points.", "Between 0.5 and 5 eV, a small sphere of it in water absorbs with its most prominent peak at 2.55 eV, where its cross-section for each volume is 29 μm² per μm³ and ε is −1.8 + 5.1i for the polarisation that absorbs most. By 5 eV that cross-section has risen further, to 59. The sphere's plasmon needs ε₁ near −3.5 and a small ε₂.", "From 0.67 eV to 2.25 eV, ε₁ is negative for one polarisation and positive for another, and that is the widest of several such stretches. But to count as hyperbolic it has to be larger in size than ε₂ in both, and no such range is 0.05 eV wide. Within that stretch it comes nearest at 0.93 eV, where ε is 11 + 30i across c and −44 + 44i along c."]}, "run_times": {"this_property": ["r²SCAN single point with independent-particle optics (5 atoms, 864 k-points, 39 empty bands, k·p interpolation between the k-points): 4.4 min on 4 vCPUs (AMD EPYC)."]}}